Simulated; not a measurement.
{"formula": "LaRh3", "space_group": "R-3m", "property": "electric field gradients and quadrupole couplings", "method": {"name": "r²SCAN", "program": "dft", "known_error": "In our tests on 74 crystals, 83 quadrupole couplings of various elements lay typically 10% from the measured ones, and within 25% four times in five, though small ones can be far off."}, "notes": ["The gradients are for atoms at rest. Vzz is the tensor's principal value of largest size. A coupling is the size of eQVzz/h, for the isotope's tabulated quadrupole moment Q (Stone, IAEA, INDC(NDS)-0833, 2021). A site's number counts its element's sites in the structure's order."], "caution": "Some of these results are doubtful; see the notes after them.", "structure": {"cell": {"a": 5.318, "c": 26.576}, "sites": [["La", "3a", 0, 0, 0], ["La", "6c", 0, 0, 0.1382], ["Rh", "3b", 0, 0, 0.5], ["Rh", "6c", 0, 0, 0.3324], ["Rh", "18h", 0.1674, 0.8326, 0.2525]], "relaxed_in": "r²SCAN", "starting_structure": "a measured one from the Crystallography Open Database"}, "values": {"sites": {"La1": {"Vzz_1e21_V_per_m2": 12.2, "asymmetry": 0.0, "Vzz_axis": "along c", "isotope": "139La", "quadrupole_coupling_size_MHz": 60.6, "highest_NQR_line_MHz": 13.0}, "La2": {"Vzz_1e21_V_per_m2": 0.58, "asymmetry": 0.0, "Vzz_axis": "along c", "isotope": "139La", "quadrupole_coupling_size_MHz": 2.91, "highest_NQR_line_MHz": 0.623}, "Rh1": {"Vzz_1e21_V_per_m2": -6.55, "asymmetry": 0.0}, "Rh2": {"Vzz_1e21_V_per_m2": -0.77, "asymmetry": 0.0}, "Rh3": {"Vzz_1e21_V_per_m2": -4.1, "asymmetry": 0.28}}}, "ground_state": {"method": "r²SCAN", "program": "dft", "energy_above_hull_meV_per_atom": 0, "magnetic_order": "none"}, "notes_on_the_results": {"notes": ["At Rh1, Rh2 and Rh3, a coarser mesh of k-points may change the gradient by up to a quarter, or by 0.04 × 10²¹ V/m² where it is small."]}, "run_times": {"this_property": ["r²SCAN single point with electric field gradients (12 atoms, 864 k-points): 13 s on 16 vCPUs (AMD EPYC).", "r²SCAN single point with electric field gradients (12 atoms, 500 k-points): 23 s on 4 vCPUs (AMD EPYC).", "Together these used 5.0 vCPU-minutes."]}}